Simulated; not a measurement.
{"formula": "YPtSn", "space_group": "P-62m", "property": "phonon spectrum", "method": {"name": "harmonic phonons by finite displacements in r²SCAN", "program": "The DFT code for the forces and phonopy 4.13 for the interpolation, with our own scripts for the force constants and sums", "known_error": "In our tests on crystals that r²SCAN makes metals without moments, the entropy at 298 K was typically 2% from the measured one and at worst 13% too low (13 crystals), the highest optical frequency at Γ, without any longitudinal shift, typically 4% and at worst 14% (14), and the zone's boundary wasn't tested."}, "notes": ["The force constants are from frozen waves at 6 distinct wavevectors, on a superlattice that is at least 14 Å across.", "The electrons are smeared by 0.15 eV, which weakens any anomaly that comes from the Fermi surface.", "The sums over the modes are given whether or not the crystal survives to each temperature, and leave out anharmonicity, thermal expansion and the electrons' part.", "The k-points can move a metal's low modes far: in our tests a denser mesh raised one by half in one metal, and made a large imaginary one real in another.", "An instability that the Fermi surface causes between the calculated wavevectors could be missed, as could a weak one to a uniform strain.", "The Debye temperature is that of a Debye spectrum with the same mean frequency, and can lie far from the usual one, which rests on the sound waves.", "The dispersion's lines are in the reciprocal axes of the conventional cell, and run from Γ up to the wave that doubles the primitive cell. A point with * is interpolated, which is least sure for the lowest branches, and can make a real mode imaginary.", "The values leave out spin–orbit coupling."], "values": {"has_imaginary_modes": false, "highest_frequency_cm-1": 197, "optical_frequencies_at_gamma_cm-1": [78, 80, 86, 86, 94, 94, 105, 113, 120, 120, 121, 121, 132, 133, 133, 136, 136, 156, 156, 174, 174, 178, 186, 189], "frequencies_at_zone_boundary_cm-1": {"A": [44, 75, 76, 76, 81, 81, 86, 86, 107, 107, 107, 112, 112, 122, 122, 130, 138, 138, 145, 148, 156, 158, 176, 176, 186, 186, 197], "L": [47, 55, 74, 78, 78, 83, 84, 87, 99, 101, 104, 115, 120, 122, 123, 130, 138, 140, 143, 145, 157, 163, 171, 178, 188, 188, 190], "M": [56, 58, 58, 60, 76, 77, 87, 91, 97, 103, 109, 114, 114, 115, 122, 127, 136, 142, 145, 149, 155, 161, 162, 171, 179, 181, 181]}, "dispersion_cm-1": {"(ζ, 0, 0)": {"ζ = 0": [0, 0, 0, 78, 80, 86, 86, 95, 95, 105, 113, 120, 120, 121, 121, 132, 133, 133, 136, 136, 156, 156, 174, 174, 178, 186, 189], "ζ = 1/4*": [31, 31, 54, 74, 78, 78, 81, 96, 97, 103, 113, 114, 116, 118, 122, 128, 135, 140, 141, 147, 150, 154, 175, 175, 176, 183, 185], "ζ = 1/2": [56, 58, 58, 60, 76, 77, 87, 91, 97, 103, 109, 114, 114, 115, 122, 127, 136, 142, 145, 149, 155, 161, 162, 171, 179, 181, 181]}, "(ζ, ζ, 0)": {"ζ = 0": [0, 0, 0, 78, 80, 86, 86, 95, 95, 105, 113, 120, 120, 121, 121, 132, 133, 133, 136, 136, 156, 156, 174, 174, 178, 186, 189], "ζ = 1/3*": [62, 64, 64, 65, 65, 65, 92, 92, 98, 105, 110, 110, 110, 110, 128, 131, 131, 148, 151, 151, 154, 154, 155, 170, 180, 181, 181], "ζ = 1/2": [56, 58, 58, 60, 76, 77, 87, 91, 97, 103, 109, 114, 114, 115, 122, 127, 136, 142, 145, 149, 155, 161, 162, 171, 179, 181, 181]}, "(0, 0, ζ)": {"ζ = 0": [0, 0, 0, 78, 80, 86, 86, 95, 95, 105, 113, 120, 120, 121, 121, 132, 133, 133, 136, 136, 156, 156, 174, 174, 178, 186, 189], "ζ = 1/4": [50, 50, 69, 69, 82, 82, 94, 94, 96, 111, 111, 114, 118, 118, 121, 121, 122, 145, 145, 145, 166, 166, 174, 174, 179, 179, 189], "ζ = 1/2": [44, 75, 76, 76, 81, 81, 86, 86, 107, 107, 107, 112, 112, 122, 122, 130, 138, 138, 145, 148, 156, 158, 176, 176, 186, 186, 197]}}, "density_of_states": {"bin_width_cm-1": 10, "percent_of_modes": [0, 0, 0, 1, 2, 4, 4, 10, 7, 6, 7, 11, 9, 6, 7, 7, 6, 7, 8, 1]}, "mean_frequency_cm-1": 121, "mean_frequency_by_element_cm-1": {"Y": 138, "Pt": 92, "Sn": 134}, "debye_temperature_of_the_mean_frequency_K": 232, "widest_gap_cm-1": 0, "zero_point_energy_meV_per_atom": 22.5, "vibrational_free_energy_meV_per_atom": {"50 K": 22, "100 K": 16, "200 K": -9, "298 K": -45, "600 K": -201, "1000 K": -468}, "vibrational_entropy_J_per_K_mol_atoms": {"50 K": 5.3, "100 K": 15.9, "200 K": 30.9, "298 K": 40.4, "600 K": 57.5, "1000 K": 70.2}, "isochoric_heat_capacity_J_per_K_mol_atoms": {"50 K": 10.7, "100 K": 19.3, "200 K": 23.3, "298 K": 24.2, "600 K": 24.7, "1000 K": 24.9}, "isochoric_specific_heat_at_298_K_J_per_g_K": 0.18, "mean_on_site_force_constant_N_per_m": {"Y": 105, "Pt": 109, "Sn": 135}, "rms_displacement_along_one_axis_at_298_K_Å": {"Y": 0.079, "Pt": 0.08, "Sn": 0.074}, "rms_displacement_along_one_axis_at_0_K_Å": {"Y": 0.039, "Pt": 0.033, "Sn": 0.035}, "rms_displacement_by_axis_at_298_K_Å": {"Y": {"c": 0.08, "perpendicular to c": 0.079}, "Pt": {"c": 0.087, "perpendicular to c": 0.077}, "Sn": {"c": 0.075, "perpendicular to c": 0.073}}}, "structure": {"cell": {"a": 7.483, "c": 4.017}, "sites": [["Y", "3f", 0.4052, 0, 0], ["Pt", "1a", 0, 0, 0], ["Pt", "2d", "1/3", "2/3", 0.5], ["Sn", "3g", 0.7413, 0, 0.5]], "relaxed_in": "r²SCAN", "starting_structure": "a calculated one from the Open Quantum Materials Database"}, "ground_state": {"method": "r²SCAN", "program": "dft", "energy_above_hull_meV_per_atom": 0, "magnetic_order": "none"}, "notes_on_the_results": {"notes": ["The zone's boundary is listed only where a wave doubles the cell. The softest mode there has 89% of its kinetic energy on Pt and 11% on Y, and moves the atoms mostly along c. Pt moves furthest.", "The spectrum has no gap wider than 6 cm⁻¹."]}, "run_times": {"this_property": ["r²SCAN single point (9 atoms, 576 k-points): 29 s on 4 vCPUs (AMD EPYC).", "r²SCAN single point, 39 runs: from 29 s (9 atoms, 576 k-points) to 3.8 min (36 atoms, 144 k-points) on 16 vCPUs, summing to 59 min.", "phonopy, phonon spectrum and thermal properties from given force constants (9 atoms): 2 s on 4 vCPUs (AMD EPYC).", "phonopy, phonon density of states from given force constants (9 atoms): 1 s on 4 vCPUs (AMD EPYC).", "phonopy, phonon dispersion from given force constants (9 atoms): 1 s on 4 vCPUs (AMD EPYC).", "Together these used 16 vCPU-hours."]}}